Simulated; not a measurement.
{"formula": "Na2Ti2As2O", "space_group": "I4/mmm", "property": "relaxed structure and formation energy", "method": {"name": "r²SCAN", "program": "dft", "known_error": "On compounds other than oxides and halides in our tests, it missed measured formation enthalpies by 0.06 eV per atom and volumes by 1.6% on average. Its competing phases and elements may have used any of our builds. Put on one zero, their energies agreed within 0.13 meV per atom in nine of ten, but about one magnetic run in fifty ended in another state."}, "notes": ["A learned potential took the relaxation's first steps, and DFT finished it. No distortion of lower symmetry was looked for, except any that an order of spins or orbitals brings, so the crystal may be unstable against one.", "The hull is built from a list of measured and predicted phases of these elements, in the same method. Most of those were relaxed by a learned potential and then loosely by DFT, which in a few left the potential's cell as it was.", "In our tests the cohesive energies of 22 transition metals missed by 0.4 eV per atom on average, and a compound carries its elements' errors in proportion.", "The formation energy is relative to bcc Na, ω-Ti (lower in r²SCAN than its usual form), black As (not its usual form) and O₂ molecules.", "Our list of phases has no other structure of this formula, so none was compared.", "The relaxed crystal is itself among the listed phases, one from the Materials Project.", "Its gap is called direct or indirect in the zone of the magnetic cell, which is 4 times as large as the crystal's primitive cell and folds its bands.", "r²SCAN can choose the wrong magnetic order, or give one to a crystal that really has none."], "caution": "Some of these results are doubtful; see the notes after them.", "structure": {"cell": {"a": 4.065, "c": 15.22}, "sites": [["Na", "4e", 0, 0, 0.1811], ["Ti", "4c", 0, 0.5, 0], ["As", "4e", 0, 0, 0.3818], ["O", "2a", 0, 0, 0]], "relaxed_in": "r²SCAN", "before_relaxation": {"source": "a calculated one from the Materials Project", "space_group": "I4/mmm", "cell": {"a": 4.07, "c": 15.477}, "sites": [["Na", "4e", 0, 0, 0.182], ["Ti", "4c", 0, 0.5, 0], ["As", "4e", 0, 0, 0.3825], ["O", "2a", 0, 0, 0]]}}, "values": {"formation_energy_eV_per_atom": -1.438, "energy_above_hull_meV_per_atom": 0, "cohesive_energy_eV_per_atom": 4.31, "band_gap_eV": 0.18, "gap_is_direct": false, "least_direct_gap_eV": 0.32, "density_g_per_cm3": 4.06, "volume_Å3_per_atom": 17.97, "magnetic_order": "antiferromagnetic", "kind_of_order_is_decided_in_this_method": true, "net_moment_μB_per_formula_unit": 0.0, "dimensions_of_bonding": 3, "is_polar": false, "nearest_neighbours_Å": {"Ti–O": 2.03, "Ti–As": 2.71, "Na–O": 2.76}, "neighbours": {"Na": "1 O at 2.76 Å and 5 As (4 at 3.03 and 1 at 3.05 Å) [NaOAs₅ octahedron, angles 72 to 108°]", "Ti": "2 O at 2.03 Å (180° apart), 4 As at 2.71 Å and 4 Ti at 2.87 Å [TiO₂As₄ octahedron, angles 83 to 97°]", "As": "4 Ti at 2.71 Å and 5 Na (4 at 3.03 and 1 at 3.05 Å)", "O": "4 Ti at 2.03 Å and 2 Na at 2.76 Å"}, "shortest_distances_of_other_pairs_Å": {"Na–Ti": 3.42, "Na–Na": 3.56}, "lowest_mixture_of_other_formulas": [{"formula": "Na8TiAs4", "space_group": "Fd-3m", "share_of_atoms": 0.365, "formation_energy_eV_per_atom": -0.688, "structure_is_from": "the Materials Project"}, {"formula": "TiAs", "space_group": "P6_3/mmc", "share_of_atoms": 0.296, "formation_energy_eV_per_atom": -1.06, "structure_is_from": "the Materials Project"}, {"formula": "Na6Ti7O14", "space_group": "R-3", "share_of_atoms": 0.276, "formation_energy_eV_per_atom": -2.798, "structure_is_by_analogy": true}, {"formula": "Ti3As2", "space_group": "Pnma", "share_of_atoms": 0.064, "formation_energy_eV_per_atom": -1.021, "structure_is_by_analogy": true}], "energy_above_that_mixture_meV_per_atom": -37}, "notes_on_the_results": {"notes": ["Through its 5 As and 1 O, Na shares faces with 4 Ti, edges with 8 Na, and corners with 5 Na (Na–O/As–Na 143 to 180°) and 12 Ti. Through its 4 As and 2 O, Ti shares faces with 4 Na and 4 Ti, edges with 2 Ti, and corners with 12 Na and 2 Ti (Ti–O–Ti 180°).", "In its magnetic order, a distortion shifts atoms by up to 0.03 Å, which is averaged out in the structure that is given.", "Without a U, the gap in r²SCAN of a compound with moments on an open d shell can be several times too narrow."]}, "run_times": {"relaxation_and_ground_state": ["The learned potential PET-MAD, first guess at the structure, which DFT may not use (7 atoms): 23 s on 4 vCPUs (AMD EPYC).", "r²SCAN single point, 10 runs: from 4 s (7 atoms, 64 k-points, spin-polarised) to 27 s (7 atoms, 400 k-points, spin-polarised, light settings) on 4 vCPUs, summing to 2.5 min.", "r²SCAN single point, 4 runs (spin-polarised): from 6 s (14 atoms, 200 k-points, light settings) to 80 s (28 atoms, 128 k-points, light settings) on 16 vCPUs, summing to 2.5 min.", "r²SCAN single point, 2 runs (28 atoms, spin-polarised): 3 s (128 k-points, light settings) and 3 s (100 k-points) on one H100 GPU.", "r²SCAN relaxation (7 atoms, 400 k-points, spin-polarised, 5 steps): 20 s on 4 vCPUs (Intel Xeon 6975P-C).", "r²SCAN relaxation, 2 runs (spin-polarised): 18 s (7 atoms, 800 k-points, 4 steps) and 26 s (28 atoms, 40 k-points, 5 steps) on 16 vCPUs.", "r²SCAN relaxation (14 atoms, 392 k-points, spin-polarised, 4 steps): 4 s on one H100 GPU.", "r²SCAN single point with band energies, 2 runs (28 atoms, 100 k-points, spin-polarised): 43 s (bands at 45 k-points) and 71 s (bands at 108 k-points) on 16 vCPUs (AMD EPYC).", "r²SCAN single point with band energies (28 atoms, 100 k-points, bands at 68 k-points, spin-polarised): 4 s on one H100 GPU.", "Together these used 94 vCPU-minutes and 14 s of an H100."]}}